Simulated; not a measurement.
{"formula": "FeCr2O4", "space_group": "Fd-3m", "property": "the elastic constants, and the bulk, shear and Young's moduli", "method": {"name": "small strains, starting from the crystal as relaxed in revPBE+D3", "program": "our DFT code", "run_in": "revPBE+D3", "as_run": ["Our DFT code strained the relaxed crystal, in revPBE+D3."], "in_general": "The cell is strained slightly along each independent direction, its atoms are relaxed, and the elastic constants are read from the stresses, in the ground state's own method and magnetic order. The moduli are Hill's means for a dense polycrystal at 0 K. They say how a perfect crystal gives at first, and nothing of when it yields or breaks. Our DFT code, VASP or ABINIT gives the forces and stresses, and our own scripts fit the constants to them. Outside our DFT code they also relax the atoms, and they correct VASP's stress for its cutoff.", "caveats": ["The ground state's runs didn't search the filling of the open d or f shell, so a state of lower energy, perhaps with a gap, may have been missed."]}, "notes": ["Our DFT code strained the relaxed crystal, in revPBE+D3."], "caution": "Some of these results are doubtful; see the notes after them.", "values": {"bulk_modulus_in_GPa": 182, "shear_modulus_in_GPa": 55, "Young's_modulus_in_GPa": 150}, "structure": {"origin_choice": 2, "cell": {"a": 8.334}, "sites": [["Fe", "8a", 0.125, 0.125, 0.125], ["Cr", "16d", 0.5, 0.5, 0.5], ["O", "32e", 0.2605, 0.2605, 0.2605]], "relaxed_in": "revPBE+D3", "starting_structure": "a measured one from the Crystallography Open Database"}, "notes_on_the_results": {"notes": ["Elastic constants in GPa (atoms relaxed under strains of about 2%, averaged over magnetic domains): C₁₁ = 232, C₁₂ = 157, C₄₄ = 71.3.", "A polycrystal, by Hill's mean: bulk modulus 182 GPa, shear modulus 55.0 GPa, Young's modulus 150 GPa, Poisson's ratio 0.36."], "on_the_method": {"caveats": ["D3's coefficients change steeply with this crystal's size, which may have given it a false cell, energy, modulus or magnetic order."]}}, "run_times": {"this_calculation": ["Our DFT code, revPBE+D3 relaxation in a fixed cell for the elastic constants, 5 runs (14 atoms, 12×12×12 k-mesh, spin-polarised): from 54 s (3 steps) to 8.5 min (5 steps) on 16 vCPUs (AMD EPYC), summing to 24 min."]}}